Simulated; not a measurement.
{"formula": "Pd2Cu3Ag", "space_group": "P4/mmm", "property": "relaxed structure and formation energy", "method": {"name": "r²SCAN", "program": "dft", "known_error": "On alloys and other crystals with few anions or none in our tests, it missed measured formation enthalpies by 0.05 eV per atom and volumes by 1.5% on average. Its competing phases and elements may have used any of our builds. Put on one zero, their energies agreed within 0.13 meV per atom in nine of ten, but about one magnetic run in fifty ended in another state."}, "notes": ["The hull is built from a list of measured and predicted phases of these elements, in the same method. Most of those were relaxed by a learned potential and then loosely by DFT, which in a few left the potential's cell as it was.", "In our tests the cohesive energies of 22 transition metals missed by 0.4 eV per atom on average, and a compound carries its elements' errors in proportion.", "The states at the Fermi level are averaged over about 0.1 eV.", "A label such as Cu1 counts that element's sites, in the structure's order.", "The formation energy is relative to fcc Pd (ferromagnetic in r²SCAN, unlike the real metal; the moments lower that metal by about 10 meV per Pd atom), fcc Cu and fcc Ag.", "Our list of phases has no other structure of this formula, so none was compared."], "caution": "Some of these results are doubtful; see the notes after them.", "structure": {"cell": {"a": 3.021, "c": 8.922}, "sites": [["Pd", "2g", 0, 0, 0.164], ["Cu", "1c", 0.5, 0.5, 0], ["Cu", "2h", 0.5, 0.5, 0.3239], ["Ag", "1b", 0, 0, 0.5]], "relaxed_in": "r²SCAN", "before_relaxation": {"source": "a calculated one from the Alexandria database", "space_group": "P4/mmm", "cell": {"a": 2.885, "c": 10.207}, "sites": [["Pd", "2g", 0, 0, 0.1633], ["Cu", "1c", 0.5, 0.5, 0], ["Cu", "2h", 0.5, 0.5, 0.3245], ["Ag", "1b", 0, 0, 0.5]]}}, "values": {"formation_energy_eV_per_atom": -0.071, "energy_above_hull_meV_per_atom": 34, "cohesive_energy_eV_per_atom": 3.86, "band_gap_eV": 0.0, "states_at_fermi_level_per_eV_per_atom": 0.22, "unenhanced_sommerfeld_coefficient_mJ_per_K2_per_mol_of_atoms": 0.51, "density_g_per_cm3": 10.42, "volume_Å3_per_atom": 13.58, "magnetic_order": "none", "dimensions_of_bonding": 3, "is_polar": false, "nearest_neighbours_Å": {"Pd–Cu": 2.57, "Cu–Ag": 2.65}, "neighbours": {"Pd": "8 Cu (4 at 2.57 and 4 at 2.59 Å), 5 Pd (1 at 2.93 and 4 at 3.02 Å) and 1 Ag at 3.00 Å", "Cu1": "8 Pd at 2.59 Å and 6 Cu (2 at 2.89 and 4 at 3.02 Å)", "Cu2": "4 Pd at 2.57 Å, 4 Ag at 2.65 Å and 5 Cu (1 at 2.89 and 4 at 3.02 Å)", "Ag": "8 Cu at 2.65 Å, 2 Pd at 3.00 Å and 4 Ag at 3.02 Å"}, "lowest_mixture_of_other_formulas": [{"formula": "Pd3Cu4", "space_group": "R-3", "share_of_atoms": 0.467, "formation_energy_eV_per_atom": -0.121, "structure_is_from": "Alexandria"}, {"formula": "PdCu3", "space_group": "P4/mmm", "share_of_atoms": 0.311, "formation_energy_eV_per_atom": -0.102, "structure_is_from": "the Materials Project"}, {"formula": "PdAg3", "space_group": "P4/mmm", "share_of_atoms": 0.222, "formation_energy_eV_per_atom": -0.075, "structure_is_by_analogy": true}], "energy_above_that_mixture_meV_per_atom": 34}, "notes_on_the_results": {"notes": ["DFT reaches this structure both by itself and after a learned potential has taken the relaxation's first steps. No distortion of lower symmetry was looked for, except any that an order of spins or orbitals brings, so the crystal may be unstable against one.", "The crystal's relaxation moved far from the starting structure.", "No lower state came from starting with parallel spins."]}, "run_times": {"relaxation_and_ground_state": ["The learned potential PET-MAD, first guess at the structure, which DFT may not use (6 atoms): 12 s on 4 vCPUs (AMD EPYC).", "r²SCAN single point, 6 runs (6 atoms): from 7 s (128 k-points, spin-polarised) to 14 s (1,024 k-points) on 4 vCPUs (AMD EPYC), summing to 58 s.", "r²SCAN relaxation, 4 runs (6 atoms): from 9 s (196 k-points, 5 steps) to 20 s (486 k-points, 10 steps) on 4 vCPUs (AMD EPYC), summing to 53 s.", "r²SCAN single point with band energies (6 atoms, 486 k-points, bands at 247 k-points): 18 s on 4 vCPUs (AMD EPYC).", "Together these used 9.4 vCPU-minutes."]}}